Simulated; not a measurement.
{"formula": "La2Ir4InSi3", "space_group": "P-4m2", "property": "electric field gradients and quadrupole couplings", "method": {"name": "r²SCAN", "program": "dft", "known_error": "These runs use's own PAW data, which differ from the ground state's."}, "notes": ["The gradients are for atoms at rest. Vzz is the tensor's principal value of largest size. A coupling is the size of eQVzz/h, for the isotope's tabulated quadrupole moment Q (Stone, IAEA, INDC(NDS)-0833, 2021). A site's number counts its element's sites in the structure's order.", "Spin–orbit coupling is left out, which can move the gradients at and beside Ir and In. In our tests it moved some heavy elements' by next to nothing, and Bi's in Bi₂Se₃ by over half."], "caution": "Some of these results are doubtful; see the notes after them.", "values": {"sites": {"La": {"Vzz_1e21_V_per_m2": 9.28, "asymmetry": 0.11, "isotope": "139La", "quadrupole_coupling_size_MHz": 46.2, "highest_NQR_line_MHz": 9.89}, "Ir1": {"Vzz_1e21_V_per_m2": 8.91, "asymmetry": 0.0, "Vzz_axis": "along c", "isotope": "191Ir", "quadrupole_coupling_size_MHz": 176, "highest_NQR_line_MHz": 87.9}, "Ir2": {"Vzz_1e21_V_per_m2": 8.93, "asymmetry": 0.0, "Vzz_axis": "along c", "isotope": "191Ir", "quadrupole_coupling_size_MHz": 176, "highest_NQR_line_MHz": 88.1}, "Ir3": {"Vzz_1e21_V_per_m2": 16.3, "asymmetry": 0.33, "Vzz_axis": "at right angles to c", "isotope": "191Ir", "quadrupole_coupling_size_MHz": 321, "highest_NQR_line_MHz": 163}, "In": {"Vzz_1e21_V_per_m2": -5.74, "asymmetry": 0.0, "isotope": "115In", "quadrupole_coupling_size_MHz": 107, "highest_NQR_line_MHz": 17.9}, "Si1": {"Vzz_1e21_V_per_m2": -1.29, "asymmetry": 0.0}, "Si2": {"Vzz_1e21_V_per_m2": -2.39, "asymmetry": 0.11}}}, "structure": {"cell": {"a": 4.225, "c": 10.384}, "sites": [["La", "2g", 0, 0.5, 0.2474], ["Ir", "1a", 0, 0, 0], ["Ir", "1b", 0.5, 0.5, 0], ["Ir", "2g", 0, 0.5, 0.65], ["In", "1c", 0.5, 0.5, 0.5], ["Si", "1d", 0, 0, 0.5], ["Si", "2g", 0, 0.5, 0.8793]], "relaxed_in": "r²SCAN", "starting_structure": "a guess, made by putting other elements into a known structure and scaling its cell"}, "ground_state": {"method": "r²SCAN", "program": "dft", "energy_above_hull_meV_per_atom": 75, "magnetic_order": "none"}, "notes_on_the_results": {"notes": ["By Löwdin's projections in the DFT code, Ir1's d orbitals hold 8.08 electrons, and dxy + dx²−y² − (dxz + dyz)/2 − dz² is −0.24, with z along the axis of Vzz; Ir2's d orbitals hold 8.08 electrons, and dxy + dx²−y² − (dxz + dyz)/2 − dz² is −0.22, with z along the axis of Vzz; Ir3's d orbitals hold 8.16 electrons, and dxy + dx²−y² − (dxz + dyz)/2 − dz² is −0.06, with z along the axis of Vzz. These counts move charge from anions to cations, so they compare only between sites with like neighbours, and to about 0.03 electron. A positive imbalance makes Vzz more positive, but uneven p orbitals, which aren't counted, often outweigh it.", "The gradient at Ir1, Ir2 and Ir3 is less sure than the known error says.", "At La, In, Si1 and Si2, a coarser mesh of k-points may change the gradient by up to a quarter, or by 0.04 × 10²¹ V/m² where it is small."]}, "run_times": {"this_property": ["r²SCAN single point with electric field gradients (10 atoms, 2,250 k-points): 3.1 min on 4 vCPUs (Intel Xeon).", "r²SCAN single point with electric field gradients on a coarser k-mesh as a check (10 atoms, 968 k-points): 95 s on 4 vCPUs (Intel Xeon).", "r²SCAN single point (10 atoms, 486 k-points): 25 s on 4 vCPUs (AMD EPYC).", "Together these used 20 vCPU-minutes."]}}